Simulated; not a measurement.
{"material": "amorphous SiO₂/largely crystalline HfO₂ with an oxide layer of 50% Nb and 50% Ti", "family": "dipole layers between amorphous silica and largely crystalline hafnia", "design": {"dopant": "Nb", "codopant": "Ti", "share": 50}, "added_cations_1e14_per_cm2": {"Nb": 3.63, "Ti": 3.63}, "method": "Learned potentials made this structure. NEP89 quenched the two films, and PET-MAD relaxed them, and then, with every mass set to 25 u, melted the middle of the stack at 5000 K, held it at 3200 K for 4.5 ps, cooled it to 1400 K in 9 ps and then to 100 K, and relaxed it. r²SCAN at 500 eV (PAW, Γ point, dipole correction) then relaxed it for up to 12 steps, towards 0.12 eV/Å. Atoms tagged 0 stayed where the potentials put them, and those tagged 2 moved as one body. The undoped stacks' and crystalline oxides' values were calculated beforehand in the DFT code, with the same PAW files. A threshold shift is the vacuum step of a blank, which is the same stack with a layer of HfO₂, less this stack's.", "check_against_measurements": "This method missed its check: for six elements, differences between mean shifts were 0.32 V off, where 0.25 was allowed and predicting no change gives 0.44. That supports a large change's direction, and not its size. The other quantities are unchecked. No measured shift was compared for Nb. Measured with Ti alone, in other stacks: about +0.25 V for 1 nm of its oxide (Maeng et al., Applied Physics Letters 96, 082905, 2010).", "limits": "There is no silicon channel, gate metal or fixed charge, and the layer was put at the interface by hand. The potentials have no explicit long-range electrostatics. PET-MAD's energies favour large dipoles more than r²SCAN's do, so it probably exaggerates differences between layers. The slab's free faces can set its gap. The melt's height is fixed by an assumed volume for each oxide, which the added thickness mostly repeats.", "note": "This is one small glass. Its step scatters from glass to glass by 0.6 to 1.2 V, depending on the layer, so only the mean of many is a prediction. A state's shares are as the DFT code divides it among the atoms, and another division would give other shares.", "zero_of_the_shifts": "The blank only adds HfO₂ to HfO₂, which should shift nothing, yet its vacuum step lies 0.26 ± 0.05 V from that of the stack with no layer, for an unknown cause. So the zero of these shifts is unsure by about that much, and those from the blank were mostly more negative than the measured ones. This layer's mean shift is negative from the blank and positive from the stack with no layer, so the calculation doesn't show which way it moves a threshold.", "threshold_shift_of_all_cells_V": {"mean": -0.101, "standard_error": 0.06, "cells": 127, "mean_from_the_stack_with_no_layer": 0.162}, "r2SCAN": {"vacuum_step_hafnia_less_silica_eV": -0.861, "slab_gap_eV": 3.139, "highest_filled_state_shares": {"O": 0.94, "Si": 0.0, "Hf": 0.05, "Nb": 0.0, "Ti": 0.01}, "lowest_empty_state_shares": {"O": 0.23, "Si": 0.0, "Hf": 0.04, "Nb": 0.29, "Ti": 0.44}, "threshold_shift_V": 0.113, "largest_force_left_eV_per_angstrom": 1.12, "dopants": {"Nb": {"effective_coordination_number": 4.68, "oxygen_bond_angstrom": 1.915, "share_of_its_oxygens_on_Si": 0.16, "share_of_its_oxygens_on_Hf": 0.58}, "Ti": {"effective_coordination_number": 4.38, "oxygen_bond_angstrom": 1.874, "share_of_its_oxygens_on_Si": 0.06, "share_of_its_oxygens_on_Hf": 0.65}}, "Si_O_Si_bridges": 46, "oxygens_on_one_Si": 4, "O_O_bonds": 0}, "structure_from_the_learned_potentials": {"cell_angstrom": [10.5, 10.5, 29.0], "elements": "O Si Si O Si Si O O O O O O O O Si Si O Si O O Si O Si O O O O O O O O O Si Si Si Si O Si O O O O O O O O O Si Si Si O O Si O Si Si Si O O Si O Si O O O O O O O O Si O O O O Hf O Hf Hf O O Hf O O Hf O O O O O O O O O Hf O O O O Hf Hf O Hf Hf Hf O O Hf O Hf O O Hf Hf Hf O Hf O Hf Hf O Hf O O O O O O O O O O O O Hf O O Hf O O Hf Hf O O O Nb O Ti O O O O Nb O Nb Nb Ti O O Ti O O O O O O Ti O O O", "tags": "00111101010010011110101010000111100000111001111110000100010111100000100121211221211121122222111212121221122221222221121211111112212111122221121211111111111111111111111111", "positions_angstrom": [[3.792, 8.636, 7.515], [7.759, 6.128, 5.782], [9.731, 0.998, 9.189], [5.105, 9.92, 12.028], [10.48, 8.705, 8.732], [1.425, 8.633, 11.512], [2.529, 9.743, 5.586], [4.013, 5.34, 9.705], [0.84, 8.974, 7.389], [9.66, 7.332, 8.836], [9.82, 1.981, 7.917], [0.315, 0.647, 5.897], [0.995, 8.706, 9.971], [5.934, 2.507, 5.491], [5.158, 8.145, 8.256], [5.866, 0.846, 11.931], [6.619, 3.257, 9.303], [3.171, 1.204, 8.927], [2.036, 1.969, 12.086], [5.305, 6.587, 7.874], [0.76, 1.028, 11.761], [7.894, 6.068, 7.393], [4.652, 5.172, 11.192], [7.062, 10.428, 5.445], [8.026, 3.406, 11.642], [6.581, 5.103, 5.333], [7.075, 1.338, 7.643], [5.059, 8.904, 5.208], [7.426, 7.683, 5.373], [5.048, 8.48, 9.821], [3.025, 8.473, 11.567], [5.931, 1.085, 10.33], [7.405, 4.196, 10.359], [0.003, 4.905, 5.92], [1.467, 10.311, 6.67], [2.9, 5.617, 5.715], [6.392, 8.9, 7.513], [5.436, 4.038, 5.799], [2.769, 0.988, 14.836], [3.85, 3.845, 11.689], [8.542, 1.433, 10.17], [0.161, 3.307, 5.767], [8.515, 2.015, 5.594], [6.27, 5.148, 11.003], [0.971, 10.007, 12.257], [9.928, 1.678, 12.427], [2.766, 2.618, 9.633], [8.484, 1.861, 11.737], [6.082, 1.779, 8.863], [7.073, 1.446, 6.025], [10.377, 5.223, 7.519], [4.625, 1.343, 8.223], [3.629, 8.592, 5.879], [8.622, 5.021, 9.652], [6.535, 8.962, 5.874], [9.963, 1.967, 6.297], [4.356, 5.309, 8.138], [0.555, 1.071, 10.138], [9.2, 5.596, 5.199], [2.474, 3.216, 11.12], [3.32, 0.037, 10.055], [4.143, 9.368, 10.838], [9.455, 9.957, 8.795], [1.372, 5.433, 5.247], [4.016, 4.548, 5.128], [2.956, 5.472, 7.34], [5.168, 4.098, 7.414], [2.117, 0.875, 7.744], [7.684, 9.107, 16.401], [3.246, 7.139, 5.307], [9.157, 5.873, 8.372], [7.394, 0.921, 12.478], [4.298, 7.406, 23.872], [0.876, 6.403, 19.999], [0.8, 10.22, 23.828], [6.066, 10.417, 19.815], [4.694, 6.013, 15.425], [0.8, 3.6, 22.338], [4.3, 8.852, 22.35], [4.274, 3.837, 20.22], [6.052, 5.015, 21.856], [2.57, 5.202, 19.745], [7.768, 6.242, 16.434], [9.529, 1.356, 18.16], [4.299, 3.6, 22.34], [9.417, 9.075, 18.184], [0.874, 9.447, 16.771], [6.051, 10.265, 21.866], [0.799, 4.966, 23.813], [7.797, 10.22, 23.827], [7.802, 4.967, 23.813], [2.55, 5.014, 21.857], [7.855, 3.854, 20.14], [6.899, 7.557, 13.912], [2.543, 0.039, 19.783], [7.797, 2.162, 23.868], [9.676, 6.665, 18.221], [7.797, 7.407, 23.871], [4.3, 1.152, 20.04], [6.048, 6.262, 23.443], [6.126, 4.781, 16.446], [4.297, 2.16, 23.871], [0.8, 8.854, 22.353], [0.815, 2.561, 18.472], [5.88, 9.848, 16.629], [2.55, 2.485, 22.055], [9.55, 7.739, 22.061], [7.799, 8.853, 22.352], [9.548, 10.266, 21.871], [9.595, 5.256, 19.75], [6.048, 7.739, 22.06], [2.548, 10.266, 21.868], [9.548, 6.261, 23.443], [9.548, 1.018, 23.452], [2.549, 6.262, 23.443], [0.704, 9.117, 20.173], [8.012, 2.734, 18.356], [0.799, 2.162, 23.867], [9.435, 10.488, 19.719], [6.048, 1.015, 23.45], [0.856, 2.26, 16.44], [0.828, 7.901, 18.571], [9.688, 3.898, 18.273], [4.324, 9.051, 20.191], [0.831, 3.881, 20.2], [7.638, 6.283, 19.771], [10.092, 0.257, 15.122], [9.548, 2.487, 22.057], [4.303, 10.218, 23.824], [4.434, 6.238, 12.365], [4.3, 4.966, 23.813], [4.404, 6.348, 19.973], [6.753, 5.056, 14.349], [0.793, 1.118, 19.94], [7.809, 7.568, 18.216], [9.55, 5.014, 21.855], [6.047, 2.486, 22.056], [7.798, 3.601, 22.338], [2.55, 7.74, 22.06], [5.685, 0.93, 17.894], [4.22, 2.52, 18.543], [2.549, 1.017, 23.45], [7.848, 9.12, 20.241], [0.799, 7.406, 23.872], [4.671, 3.125, 15.955], [4.395, 1.835, 14.636], [7.492, 3.342, 16.556], [5.962, 5.243, 19.743], [7.654, 1.146, 19.766], [5.887, 3.845, 18.382], [5.555, 0.512, 15.04], [4.451, 8.504, 16.718], [0.644, 5.499, 12.676], [1.719, 5.22, 13.96], [4.179, 7.808, 18.503], [8.29, 6.553, 14.63], [9.602, 9.361, 16.109], [5.83, 6.327, 18.001], [2.588, 3.781, 18.293], [1.235, 0.668, 15.918], [9.385, 5.494, 13.445], [5.028, 1.921, 12.828], [1.261, 4.316, 11.239], [9.62, 7.824, 15.059], [2.629, 9.018, 18.498], [6.123, 8.857, 18.489], [5.463, 6.298, 13.92], [2.628, 6.64, 18.183], [0.771, 7.333, 12.191], [2.601, 1.245, 18.081]]}, "structure_after_r2SCAN": {"cell_angstrom": [10.5, 10.5, 29.0], "elements": "O Si Si O Si Si O O O O O O O O Si Si O Si O O Si O Si O O O O O O O O O Si Si Si Si O Si O O O O O O O O O Si Si Si O O Si O Si Si Si O O Si O Si O O O O O O O O Si O O O O Hf O Hf Hf O O Hf O O Hf O O O O O O O O O Hf O O O O Hf Hf O Hf Hf Hf O O Hf O Hf O O Hf Hf Hf O Hf O Hf Hf O Hf O O O O O O O O O O O O Hf O O Hf O O Hf Hf O O O Nb O Ti O O O O Nb O Nb Nb Ti O O Ti O O O O O O Ti O O O", "tags": "00111101010010011110101010000111100000111001111110000100010111100000100121211221211121122222111212121221122221222221121211111112212111122221121211111111111111111111111111", "positions_angstrom": [[3.792, 8.636, 7.515], [7.759, 6.128, 5.782], [9.75, 0.994, 9.181], [5.16, 9.849, 11.981], [10.495, 8.692, 8.746], [1.44, 8.615, 11.531], [2.529, 9.743, 5.586], [4.054, 5.328, 9.724], [0.84, 8.974, 7.389], [9.662, 7.327, 8.855], [9.82, 1.981, 7.917], [0.315, 0.647, 5.897], [1.011, 8.69, 9.984], [5.934, 2.507, 5.491], [5.158, 8.145, 8.256], [5.955, 0.754, 11.916], [6.617, 3.25, 9.301], [3.174, 1.189, 8.93], [2.08, 1.967, 12.064], [5.305, 6.587, 7.874], [0.814, 1.037, 11.715], [7.894, 6.068, 7.393], [4.753, 5.087, 11.186], [7.062, 10.428, 5.445], [8.03, 3.352, 11.628], [6.581, 5.103, 5.333], [7.075, 1.338, 7.643], [5.059, 8.904, 5.208], [7.426, 7.683, 5.373], [5.049, 8.448, 9.818], [3.04, 8.419, 11.574], [5.956, 1.08, 10.334], [7.45, 4.168, 10.345], [0.003, 4.905, 5.92], [1.467, 10.311, 6.67], [2.9, 5.617, 5.715], [6.392, 8.9, 7.513], [5.436, 4.038, 5.799], [2.885, 0.348, 14.519], [4.066, 3.671, 11.594], [8.572, 1.427, 10.16], [0.161, 3.307, 5.767], [8.515, 2.015, 5.594], [6.359, 5.188, 10.949], [1.038, 10.03, 12.258], [9.985, 1.662, 12.406], [2.76, 2.605, 9.619], [8.528, 1.827, 11.73], [6.083, 1.774, 8.864], [7.073, 1.446, 6.025], [10.377, 5.223, 7.519], [4.625, 1.343, 8.223], [3.629, 8.592, 5.879], [8.675, 4.967, 9.629], [6.535, 8.962, 5.874], [9.963, 1.967, 6.297], [4.356, 5.309, 8.138], [0.589, 1.062, 10.105], [9.2, 5.596, 5.199], [2.597, 3.198, 11.124], [3.331, 0.011, 10.05], [4.144, 9.328, 10.836], [9.473, 9.949, 8.803], [1.372, 5.433, 5.247], [4.016, 4.548, 5.128], [2.956, 5.472, 7.34], [5.168, 4.098, 7.414], [2.117, 0.875, 7.744], [7.978, 8.248, 16.512], [3.246, 7.139, 5.307], [9.157, 5.873, 8.372], [7.485, 0.834, 12.44], [4.575, 6.466, 23.763], [1.136, 5.441, 20.032], [1.078, 9.281, 23.718], [6.285, 9.531, 19.668], [4.716, 4.943, 15.448], [1.077, 2.661, 22.228], [4.578, 7.912, 22.241], [4.547, 2.934, 20.088], [6.329, 4.076, 21.746], [2.838, 4.244, 19.657], [8.031, 5.38, 16.4], [9.798, 0.447, 18.003], [4.576, 2.66, 22.23], [9.916, 8.23, 18.039], [1.146, 9.068, 16.333], [6.329, 9.326, 21.756], [1.076, 4.026, 23.703], [8.075, 9.28, 23.717], [8.079, 4.027, 23.703], [2.827, 4.074, 21.747], [8.177, 2.894, 20.036], [6.746, 7.055, 14.37], [2.809, -0.882, 19.652], [8.074, 1.222, 23.759], [9.93, 5.786, 18.238], [8.074, 6.467, 23.761], [4.598, 0.253, 19.915], [6.326, 5.322, 23.333], [6.363, 3.915, 16.389], [4.575, 1.22, 23.761], [1.077, 7.914, 22.243], [1.1, 1.655, 18.304], [6.096, 8.847, 16.43], [2.828, 1.546, 21.946], [9.827, 6.8, 21.951], [8.077, 7.913, 22.242], [9.826, 9.326, 21.761], [9.824, 4.292, 19.662], [6.326, 6.799, 21.95], [2.826, 9.327, 21.758], [9.826, 5.321, 23.333], [9.825, 0.079, 23.342], [2.826, 5.322, 23.333], [1.009, 8.191, 20.112], [8.281, 1.83, 18.2], [1.077, 1.222, 23.757], [9.757, 9.609, 19.604], [6.326, 0.075, 23.34], [1.063, 1.569, 16.242], [1.133, 6.889, 18.582], [9.936, 3.0, 18.137], [4.514, 8.143, 20.044], [1.091, 2.926, 20.07], [7.839, 5.337, 19.629], [9.937, -0.384, 14.93], [9.826, 1.547, 21.947], [4.581, 9.278, 23.715], [4.491, 6.029, 12.449], [4.578, 4.026, 23.703], [4.648, 5.469, 19.906], [6.879, 4.55, 14.263], [1.041, 0.204, 19.822], [8.182, 6.891, 18.324], [9.828, 4.074, 21.745], [6.325, 1.547, 21.946], [8.075, 2.662, 22.228], [2.827, 6.8, 21.951], [5.879, -0.086, 17.719], [4.48, 1.623, 18.378], [2.827, 0.077, 23.34], [8.225, 8.113, 20.058], [1.077, 6.467, 23.762], [4.845, 2.162, 16.144], [4.553, 1.052, 14.667], [7.717, 2.463, 16.399], [6.189, 4.333, 19.631], [7.907, 0.181, 19.586], [6.238, 2.902, 18.313], [5.564, -0.471, 14.876], [4.671, 7.512, 16.595], [0.714, 5.501, 12.708], [1.648, 5.239, 14.109], [4.409, 6.879, 18.406], [8.321, 6.031, 14.708], [9.832, 8.744, 16.029], [5.932, 5.343, 17.888], [2.852, 2.896, 18.171], [1.195, 0.116, 15.38], [9.414, 5.191, 13.306], [5.158, 1.722, 12.972], [1.483, 4.382, 11.306], [9.806, 7.188, 15.024], [2.811, 8.115, 18.3], [6.308, 7.899, 18.396], [5.438, 5.678, 14.079], [2.842, 5.693, 18.143], [0.734, 7.374, 12.255], [2.852, 0.398, 18.047]]}, "run_times": ["melt and quench of 2 cells with the learned potential PET-MAD, 64 runs (170 atoms): 3,146 to 6,176 s each on 4 vCPUs (AMD EPYC, Intel Xeon).", "r²SCAN relaxation, 128 runs (170 atoms): 121 to 944 s each on 16 vCPUs (AMD EPYC, Intel Xeon).", "HSE06 single point, 4 runs (170 atoms): 525 to 1,645 s each on 16 vCPUs (AMD EPYC, Intel Xeon)."]}